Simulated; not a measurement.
{"formula": "La2MnZrS6", "space_group": "P2_1/c", "property": "relaxed structure and formation energy", "method": {"name": "r²SCAN", "program": "dft", "known_error": "On compounds other than oxides and halides in our tests, it missed measured formation enthalpies by 0.06 eV per atom and volumes by 1.6% on average. Its competing phases and elements may have used any of our builds. Put on one zero, their energies agreed within 0.13 meV per atom in nine of ten, but about one magnetic run in fifty ended in another state."}, "notes": ["A learned potential took the relaxation's first steps, and DFT finished it. No distortion of lower symmetry was looked for, except any that an order of spins or orbitals brings, so the crystal may be unstable against one.", "The hull is built from a list of measured and predicted phases of these elements, in the same method. Most of those were relaxed by a learned potential and then loosely by DFT, which in a few left the potential's cell as it was.", "In our tests the cohesive energies of 22 transition metals missed by 0.4 eV per atom on average, and a compound carries its elements' errors in proportion.", "A label such as S1 counts that element's sites, in the structure's order.", "Our list of phases has no other structure of this formula, so none was compared.", "Its gap is called direct or indirect in the zone of the magnetic cell, which is twice as large as the crystal's primitive cell and folds its bands.", "r²SCAN can choose the wrong magnetic order, or give one to a crystal that really has none."], "caution": "Some of these results are doubtful; see the notes after them.", "values": {"formation_energy_eV_per_atom": -2.047, "energy_above_hull_meV_per_atom": 15, "cohesive_energy_eV_per_atom": 5.5, "band_gap_eV": 1.45, "gap_is_direct": false, "least_direct_gap_eV": 1.57, "density_g_per_cm3": 4.51, "volume_Å3_per_atom": 22.69, "magnetic_order": "antiferromagnetic", "kind_of_order_is_decided_in_this_method": true, "net_moment_μB_per_formula_unit": 0.0, "dimensions_of_bonding": 3, "is_polar": false, "nearest_neighbours_Å": {"Mn–S": 2.51, "Zr–S": 2.54, "La–S": 2.87}, "neighbours": {"La": "8 S at 2.87 to 3.38 Å [1 more S at 3.94 Å]", "Mn": "6 S (2 at 2.51, 2 at 2.58 and 2 at 2.61 Å) [MnS₆ octahedron]", "Zr": "6 S (2 at 2.54, 2 at 2.55 and 2 at 2.58 Å) [ZrS₆ octahedron]", "S1": "1 Zr at 2.55 Å, 1 Mn at 2.61 Å and 3 La (1 at 2.91, 1 at 3.06 and 1 at 3.28 Å)", "S2": "1 Mn at 2.58 Å, 1 Zr at 2.58 Å (Mn–S–Zr 142°) and 3 La (1 at 2.94, 1 at 3.05 and 1 at 3.38 Å)", "S3": "1 Mn at 2.51 Å, 1 Zr at 2.54 Å (Mn–S–Zr 143°) and 2 La at 2.87 and 2.88 Å"}, "shortest_distances_of_other_pairs_Å": {"La–Mn": 3.76, "La–Zr": 3.8}, "lowest_mixture_of_other_formulas": [{"formula": "La2ZrS5", "space_group": "Pnma", "share_of_atoms": 0.8, "formation_energy_eV_per_atom": -2.297, "structure_is_from": "the Materials Project"}, {"formula": "MnS", "space_group": "F-43m", "share_of_atoms": 0.2, "formation_energy_eV_per_atom": -1.12, "structure_is_from": "the Materials Project"}], "energy_above_that_mixture_meV_per_atom": 15}, "structure": {"cell": {"a": 6.564, "b": 7.227, "c": 11.515, "beta": 123.81}, "sites": [["La", "4e", 0.2122, 0.0958, 0.7467], ["Mn", "2a", 0, 0, 0], ["Zr", "2d", 0.5, 0, 0.5], ["S", "4e", 0.1252, 0.1863, 0.4435], ["S", "4e", 0.2632, 0.6914, 0.4418], ["S", "4e", 0.3657, 0.0314, 0.2472]], "relaxed_in": "r²SCAN", "before_relaxation": {"source": "a calculated one from the Alexandria database", "space_group": "P2_1/c", "cell": {"a": 6.549, "b": 7.231, "c": 11.478, "beta": 123.69}, "sites": [["La", "4e", 0.2096, 0.0979, 0.7459], ["Mn", "2a", 0, 0, 0], ["Zr", "2d", 0.5, 0, 0.5], ["S", "4e", 0.1229, 0.187, 0.4432], ["S", "4e", 0.2623, 0.6897, 0.4414], ["S", "4e", 0.3654, 0.0311, 0.2455]]}}, "notes_on_the_results": {"notes": ["Through its 8 S, La shares faces with 1 Mn and 1 Zr, edges with 4 La, 2 Mn and 2 Zr, and corners with 6 La, 1 Mn and 1 Zr. Through its 6 S, Mn shares faces with 2 La, edges with 4 La, and corners with 2 La and 6 Zr. Through its 6 S, Zr shares faces with 2 La, edges with 4 La, and corners with 2 La and 6 Mn.", "The formation energy is relative to double hcp La, antiferromagnetic δ-Mn (lower in r²SCAN than its usual form), ω-Zr (lower in r²SCAN than its usual form) and orthorhombic S₈.", "The MnS in the mixture lies 45 meV per atom below its usual form, which is in space group Fm-3m (COD 9008675).", "Without a U, the gap in r²SCAN of a compound with moments on an open d shell can be several times too narrow."]}, "run_times": {"relaxation_and_ground_state": ["The learned potential PET-OMat, first guess at the structure, which DFT may not use (20 atoms): 12 s on 4 vCPUs (AMD EPYC).", "r²SCAN single point, 5 runs (20 atoms, 24 k-points, spin-polarised): from 20 s (light settings) to 32 s on 4 vCPUs (AMD EPYC), summing to 2.0 min.", "r²SCAN single point, 10 runs (spin-polarised): from 8 s (20 atoms, 24 k-points, light settings) to 60 s (40 atoms, 48 k-points) on 16 vCPUs (AMD EPYC), summing to 3.4 min.", "r²SCAN relaxation (20 atoms, 24 k-points, spin-polarised, 5 steps): 15 s on 16 vCPUs (AMD EPYC).", "r²SCAN single point with band energies, 3 runs (40 atoms, 48 k-points, spin-polarised): from 88 s (bands at 17 k-points) to 3.7 min (bands at 103 k-points) on 16 vCPUs (AMD EPYC), summing to 7.4 min.", "Together these used 3.1 vCPU-hours."]}}